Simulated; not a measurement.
{"series": "Selective deposition: Zr(NMe₂)₄ [tetrakis(dimethylamido)zirconium], with no inhibitor, on two surfaces. The first is bare Cu(111), and the second is each member in turn", "what_changes": "the second surface", "about": "These values are gathered from the members' own records, and the series may have further members that aren't given here. A pair of members is compared in the methods that have both. The methods disagree on it if two put it in opposite orders, each by more than any stated margin, and it's otherwise too close to tell if one is within that margin. Signs are counted likewise. A percentage is null where the mean size is within the margin. Agreement between methods doesn't show that they're right.", "quantities": [{"quantity": "log₁₀ of the precursor's uptake on the first surface over that on the second, at 250 °C", "methods_and_checks": ["Plane-wave PAW DFT, on periodic slabs. Learned potentials quenched any glass and proposed the poses and paths, and r²SCAN+rVV10 refined the lowest, so it gives the structures, bond lengths and charges. The other functionals' energies are single points on those structures, with hybrids only where the slab has a gap. A lower pose or path may exist, and only a few sorts of first reaction were searched. Rates are by transition-state theory, with the precursor at 10 Pa, and some vibrations only estimated. They can't exceed the collisions, so methods that reach that limit agree whatever their barriers. The precursor's uptake is how often an empty site gains it for at least a second. Where the bound molecule stays that long, every collision is assumed to count, less any that a calculated saddle before that state turns back. Otherwise it's the collisions times the chance of its likeliest reaction that leaves its central atom there. It has a range where a product can fall back or carry that atom off, or where the whole molecule, if it ignored its neighbours, would fill most sites but leaves within a second, as the further step that uses that state up takes a second or no time. Where r²SCAN+rVV10 has a by-product leave within that second, its calculated exit is the further step, and gives no range. A method that gives a member such a range has no value for it, so the tallies leave it out, and can overstate the agreement. An H that splits off on a metal is assumed not to return. rev-vdW-DF2 and optB88-vdW are close kin, so their agreement shows little. A star marks what is bound to the surface, and ·H a molecule or ligand that has taken up a hydrogen. This method's transition states missed our check against measurements: r²SCAN+rVV10 put 18 of 19, mostly of small molecules on silicon and metals, lower against the gas than experiments do, and was off by 0.38 eV on average (76% of their mean size, or 3.7 decades in a rate at 250 °C), and rev-vdW-DF2 by 0.30 eV (59%). A second check judged r²SCAN+rVV10's mean errors by pass marks that we fixed beforehand. Its measurements are mostly of small molecules, and its desorptions mostly of weakly bound ones, near 200 K. The 55 free-energy barriers to desorption from metals were 22% off, mostly too high, which passes, but is no better than guessing one value for all (rev-vdW-DF2 was 30% off, mostly too low, and misses). Without Au and Ag r²SCAN+rVV10's error is 32%, which would miss. The 31 on bare oxides and graphite were 18% off, which passes (rev-vdW-DF2 was 29% off, and misses). The 20 prefactors of desorption were 1.5 decades off, mostly too high, which only just passes, but is no better than guessing one value for all. The 16 free-energy barriers to a first reaction on metals were 26% off, mostly too low, which misses (rev-vdW-DF2 was 26% off, mostly too low, and misses). The 14 free-energy barriers to a layer's decomposition on metals were 51% off, mostly too high, which misses, and is no better than guessing one value for all (rev-vdW-DF2 was 50% off, and misses). The worst was four times too high, in a perfect layer that left its fragments no free site, and 3 more layers gave no value. The 10 chances that a precursor reacts at a collision were 4.2 decades off, too high in 8, which misses, and is no better than guessing one value for all (rev-vdW-DF2 was 4.0 decades off, too high in 8, and misses). About half of those references are our estimates from the dose that saturates a face, whereas the calculation is for its best site. The 12 chances that H₂ or CH₄ reacts at a collision with a metal were 1.6 decades off, too high in 12, which passes (rev-vdW-DF2 was 1.0 decades off, too high in 10, and passes). The 43 full layers' densities were 27% off, which misses. On metals the outcome was right for 42 of 43 molecules that react on heating, and 18 of 27 that leave whole, which misses. Another 5 of its slowest cases hadn't ended. No rate was checked for a precursor of Mo, Ru or Hf, on a native oxide, or for any precursor on a layer. Such calculations failed our test of whether they predict a measured selectivity. A kinetic rule, which we fixed beforehand, turned their energies into a call of growth on one surface, on the other, or with no selectivity. It was right for 22 of 50 published cases (44%), where always saying “no selectivity” is right for 25. Of the 25 selective cases it got 6 and had 3 backwards, and it called 9 of the other 25 selective. Where all the functionals agreed it was right for 19 of 38. On 24 further cases it got 11, as does that same guess. This tests the slabs, the energies and that rule together, and says nothing of any one energy's accuracy. The simpler comparisons of rates that are given here weren't tested themselves, and neither they nor the methods' agreement should be read as a forecast of whether or where a film grows. Each surface is one small, ideal patch, which is taken to stay as it is. A rate is that of the most reactive site that was found, however scarce, so a face with few such sites can seem as reactive as one with many. Steps, grain boundaries, dirt, later reactions, the precursor's decomposition in the gas and the growth of nuclei are left out, so a ratio of first steps' rates isn't a film's selectivity."], "members": [{"member": "amorphous Al₂O₃ with 7.2 OH per nm²", "note": "By r²SCAN+rVV10, on Cu(111) the precursor is taken up by reacting (Zr(NMe₂)₄ → C₈H₂₃N₄Zr* + H*, by C–H scission), at about 10^4 s⁻¹. On Cu(111) that holds only if the H that it loses doesn't return. On Al₂O₃ the precursor is taken up by reacting (O–H* + Zr(NMe₂)₄ → O–Zr(NMe₂)₃* + HNMe₂), at about 10^4 s⁻¹. Its calculated uptake is within tenfold on the two by r²SCAN+rVV10 and optB88-vdW, but at least tenfold faster on Al₂O₃ by rev-vdW-DF2. It's over 1 s⁻¹ on both by all 3 methods. Its binding on Cu(111) has these doubts. The bound molecule comes within 2.7 Å of its periodic image, so its energy includes that contact. Its reaction on Cu(111) has these doubts. On its path the molecule comes near its periodic image, so the values include that contact. Its reaction energy is that of a lower form of the product, to which no way was calculated. Its binding on Al₂O₃ has these doubts. The bound molecule comes within 2.8 Å of its periodic image, so its energy includes that contact. One of the face's protons moved to, or well towards, another atom under the bound molecule. The binding includes that, and no barrier to it was searched for. Its reaction on Al₂O₃ has these doubts. On its path the molecule comes near its periodic image, so the values include that contact.", "r²SCAN+rVV10": 0.0, "rev-vdW-DF2": -1.1, "optB88-vdW": -0.1}, {"member": "amorphous Si₃N₄ with 4.3 NH₂ and 4.3 NH per nm²", "note": "By r²SCAN+rVV10, on Cu(111) the precursor is taken up by reacting (Zr(NMe₂)₄ → C₈H₂₃N₄Zr* + H*, by C–H scission), at about 10^4 s⁻¹. On Cu(111) that holds only if the H that it loses doesn't return. On Si₃N₄ the precursor is taken up by reacting (N–H* + Zr(NMe₂)₄ → N–Zr(NMe₂)₃* + HNMe₂), at about 10^3 s⁻¹. Its calculated uptake is at least tenfold faster on Cu(111) by all 3 methods. It's over 1 s⁻¹ on both by r²SCAN+rVV10 and optB88-vdW. Its binding on Cu(111) has these doubts. The bound molecule comes within 2.7 Å of its periodic image, so its energy includes that contact. Its reaction on Cu(111) has these doubts. On its path the molecule comes near its periodic image, so the values include that contact. Its reaction energy is that of a lower form of the product, to which no way was calculated. Its reaction on Si₃N₄ has these doubts. A neighbouring proton served, and at the path's end its group hasn't got the reacting group's own in return. On its path the molecule comes near its periodic image, so the values include that contact.", "r²SCAN+rVV10": 1.6, "rev-vdW-DF2": 3.2, "optB88-vdW": 1.4}, {"member": "hydroxylated monoclinic ZrO₂(-111), with 4.5 bridging OH per nm²", "note": "By r²SCAN+rVV10, on Cu(111) the precursor is taken up by reacting (Zr(NMe₂)₄ → C₈H₂₃N₄Zr* + H*, by C–H scission), at about 10^4 s⁻¹. On Cu(111) that holds only if the H that it loses doesn't return. On ZrO₂ the precursor binds by 3.1 eV and stays, and is assumed to be taken up at every collision, which is an upper limit, as any barrier on its way in is left out. On ZrO₂ the face has to rearrange to reach its bound state. Its calculated uptake is within tenfold on the two by r²SCAN+rVV10 and optB88-vdW, but at least tenfold faster on ZrO₂ by rev-vdW-DF2. It's over 1 s⁻¹ on both by all 3 methods. Its binding on Cu(111) has these doubts. The bound molecule comes within 2.7 Å of its periodic image, so its energy includes that contact. Its reaction on Cu(111) has these doubts. On its path the molecule comes near its periodic image, so the values include that contact. Its reaction energy is that of a lower form of the product, to which no way was calculated. Its binding on ZrO₂ has these doubts. The face has rearranged under the bound molecule, in that 1 of its Zr–O bonds parted. The binding includes that, and no barrier to it was searched for.", "r²SCAN+rVV10": 0.0, "rev-vdW-DF2": -1.1, "optB88-vdW": -0.1}, {"member": "methylated amorphous SiO₂ (a model of SiOCH), with 2.8 Si–CH₃ and 1.4 OH per nm²", "note": "By r²SCAN+rVV10, on Cu(111) the precursor is taken up by reacting (Zr(NMe₂)₄ → C₈H₂₃N₄Zr* + H*, by C–H scission), at about 10^4 s⁻¹. On Cu(111) that holds only if the H that it loses doesn't return. On SiOCH the precursor is taken up by reacting (O–H* + Zr(NMe₂)₄ → O–Zr(NMe₂)₃* + HNMe₂), at about 10^4 s⁻¹. On SiOCH DFT didn't search for a barrier on the way to that path's start, so the rate may be too high. Its calculated uptake is within tenfold on the two by r²SCAN+rVV10 and optB88-vdW, but at least tenfold faster on SiOCH by rev-vdW-DF2. It's over 1 s⁻¹ on both by all 3 methods. Its binding on Cu(111) has these doubts. The bound molecule comes within 2.7 Å of its periodic image, so its energy includes that contact. Its reaction on Cu(111) has these doubts. On its path the molecule comes near its periodic image, so the values include that contact. Its reaction energy is that of a lower form of the product, to which no way was calculated.", "r²SCAN+rVV10": 0.0, "rev-vdW-DF2": -1.1, "optB88-vdW": -0.1}]}, {"quantity": "the precursor's binding energy on the first clean surface less that on the second, in eV, which is negative where the first binds it more strongly", "methods_and_checks": ["Plane-wave PAW DFT, on periodic slabs. Learned potentials quenched any glass and proposed the poses and paths, and r²SCAN+rVV10 refined the lowest, so it gives the structures, bond lengths and charges. The other functionals' energies are single points on those structures, with hybrids only where the slab has a gap. A lower pose or path may exist, and only a few sorts of first reaction were searched. This method's transition states missed our check against measurements: r²SCAN+rVV10 put 18 of 19, mostly of small molecules on silicon and metals, lower against the gas than experiments do, and was off by 0.38 eV on average (76% of their mean size, or 3.7 decades in a rate at 250 °C), and rev-vdW-DF2 by 0.30 eV (59%). A second check judged r²SCAN+rVV10's mean errors by pass marks that we fixed beforehand. Its measurements are mostly of small molecules, and its desorptions mostly of weakly bound ones, near 200 K. The 55 free-energy barriers to desorption from metals were 22% off, mostly too high, which passes, but is no better than guessing one value for all (rev-vdW-DF2 was 30% off, mostly too low, and misses). Without Au and Ag r²SCAN+rVV10's error is 32%, which would miss. The 31 on bare oxides and graphite were 18% off, which passes (rev-vdW-DF2 was 29% off, and misses). The 20 prefactors of desorption were 1.5 decades off, mostly too high, which only just passes, but is no better than guessing one value for all. The 16 free-energy barriers to a first reaction on metals were 26% off, mostly too low, which misses (rev-vdW-DF2 was 26% off, mostly too low, and misses). The 14 free-energy barriers to a layer's decomposition on metals were 51% off, mostly too high, which misses, and is no better than guessing one value for all (rev-vdW-DF2 was 50% off, and misses). The worst was four times too high, in a perfect layer that left its fragments no free site, and 3 more layers gave no value. The 10 chances that a precursor reacts at a collision were 4.2 decades off, too high in 8, which misses, and is no better than guessing one value for all (rev-vdW-DF2 was 4.0 decades off, too high in 8, and misses). About half of those references are our estimates from the dose that saturates a face, whereas the calculation is for its best site. The 12 chances that H₂ or CH₄ reacts at a collision with a metal were 1.6 decades off, too high in 12, which passes (rev-vdW-DF2 was 1.0 decades off, too high in 10, and passes). The 43 full layers' densities were 27% off, which misses. On metals the outcome was right for 42 of 43 molecules that react on heating, and 18 of 27 that leave whole, which misses. Another 5 of its slowest cases hadn't ended. No rate was checked for a precursor of Mo, Ru or Hf, on a native oxide, or for any precursor on a layer. These are calculated steps on ideal slabs, and no forecast of whether or where a film grows, even where the methods agree. A rule that we built on such steps called 22 of 50 published cases of selective deposition rightly (44%), where always saying “no selectivity” gets 25."], "members": [{"member": "amorphous Al₂O₃ with 7.2 OH per nm²", "note": "Its binding on Cu(111) has these doubts. The bound molecule comes within 2.7 Å of its periodic image, so its energy includes that contact. Its binding on Al₂O₃ has these doubts. The bound molecule comes within 2.8 Å of its periodic image, so its energy includes that contact. One of the face's protons moved to, or well towards, another atom under the bound molecule. The binding includes that, and no barrier to it was searched for.", "r²SCAN+rVV10": 0.16, "rev-vdW-DF2": 0.41, "optB88-vdW": 0.58}, {"member": "amorphous Si₃N₄ with 4.3 NH₂ and 4.3 NH per nm²", "note": "Its binding on Cu(111) has these doubts. The bound molecule comes within 2.7 Å of its periodic image, so its energy includes that contact.", "r²SCAN+rVV10": -0.86, "rev-vdW-DF2": -0.45, "optB88-vdW": -0.35}, {"member": "hydroxylated monoclinic ZrO₂(-111), with 4.5 bridging OH per nm²", "note": "Its binding on Cu(111) has these doubts. The bound molecule comes within 2.7 Å of its periodic image, so its energy includes that contact. Its binding on ZrO₂ has these doubts. The face has rearranged under the bound molecule, in that 1 of its Zr–O bonds parted. The binding includes that, and no barrier to it was searched for.", "r²SCAN+rVV10": 1.0, "rev-vdW-DF2": 1.01, "optB88-vdW": 1.15}, {"member": "methylated amorphous SiO₂ (a model of SiOCH), with 2.8 Si–CH₃ and 1.4 OH per nm²", "note": "Its binding on Cu(111) has these doubts. The bound molecule comes within 2.7 Å of its periodic image, so its energy includes that contact.", "r²SCAN+rVV10": -0.8, "rev-vdW-DF2": -0.37, "optB88-vdW": -0.25}]}]}